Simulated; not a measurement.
{"formula": "VPd2", "space_group": "Immm", "property": "altermagnetism and spin splitting", "method": {"name": "r²SCAN", "program": "dft", "known_error": "Its classing of a given order agreed with a second analysis for all 137 antiferromagnets in our tests, so it is as sure as the calculated order and structure."}, "notes": ["The remaining notes are on the crystal's structure and ground state.", "r²SCAN can give a metal moments that are too large, or that the real one lacks, and can choose the wrong order.", "r²SCAN's large moments on V made several metals' volumes over 5% too large in our tests."], "caution": "The crystal's structure or ground state is in some doubt; see the notes after the results.", "values": {"is_altermagnet": false, "largest_spin_moment_within_a_sphere_μB": 1.56}, "structure": {"cell": {"a": 2.746, "b": 3.805, "c": 8.282}, "sites": [["V", "2a", 0, 0, 0], ["Pd", "4i", 0, 0, 0.3367]], "relaxed_in": "r²SCAN", "starting_structure": "a measured one from the Crystallography Open Database"}, "ground_state": {"method": "r²SCAN", "program": "dft", "energy_above_hull_meV_per_atom": 0, "magnetic_order": "antiferromagnetic"}, "notes_on_the_results": {"notes": ["In the calculated order, spins are opposed in all of the V–V pairs at 2.75 Å and in all at 3.81 Å. The real crystal's pattern can be another.", "It isn't an altermagnet, since a translation takes one spin's atoms to the other's, which makes the two spins' bands the same at every k-point. None of the orders that were searched is one.", "The remaining notes are on the crystal's structure and ground state.", "Learned potentials relaxed some other structures of this formula and put them higher, and DFT didn't calculate them, so one may still be lower.", "In its magnetic order, a distortion strains the crystal by up to 0.3%, which is averaged out in the structure that is given."]}}